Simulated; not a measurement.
{"formula": "Ba3Y(BO3)3", "space_group": "R-3", "property": "effective masses", "method": {"name": "r²SCAN without spin–orbit coupling or phonons, as the bare bands' conductivity masses, averaged over each edge's carriers at 300 K", "program": "The DFT code and BoltzTraP2 26.3.1", "known_error": "We have no test on bands as narrow as its holes', whose masses depend strongly on the functional, and whose real carriers often hop as small polarons, while in our tests the electrons' masses of 12 semiconductors were 8% off HSE06's."}, "notes": ["A carrier's mass is the harmonic mean over directions.", "The distance to the next band is the least at one k-point, among the states within 0.1 eV of the edge.", "Coordinates of k are in the reciprocal axes of the conventional cell.", "The remaining notes are on the crystal's structure and ground state.", "The gap in r²SCAN is typically 20 to 30% too narrow, by our tests."], "caution": "The crystal's structure or ground state is in some doubt; see the notes after the results.", "structure": {"cell": {"a": 12.906, "c": 9.58}, "sites": [["Ba", "18f", 0.04, 0.4687, 0.3088], ["Y", "3a", 0, 0, 0], ["Y", "3b", 0, 0, 0.5], ["B", "18f", 0.0573, 0.1936, 0.2357], ["O", "18f", 0.0081, 0.2595, 0.1882], ["O", "18f", 0.0396, 0.8825, 0.1455], ["O", "18f", 0.0524, 0.1662, 0.3766]], "relaxed_in": "r²SCAN", "starting_structure": "a calculated one from the Materials Cloud three-dimensional crystals database, as copied in the data set Massive Atomic Diversity"}, "values": {"electron_mass_mₑ": 1.5, "electron_masses_by_direction_mₑ": {"in the ab plane": 1.5, "along c": 1.3}, "electron_density_of_states_mass_mₑ": 2.7, "effective_density_of_conduction_states_at_300_K_per_cm3": 1.1e+20, "conduction_bottom_at": "Γ", "distance_to_the_next_conduction_band_eV": 0.0, "hole_mass_mₑ": 6.5, "hole_masses_by_direction_mₑ": {"in the ab plane": 7.1, "along c": 5.5}, "hole_density_of_states_mass_mₑ": 14, "effective_density_of_valence_states_at_300_K_per_cm3": 1.4e+21, "valence_top_at": "zone-boundary point k = (0, 1, 0.5)", "distance_to_the_next_valence_band_eV": 0.0}, "ground_state": {"method": "r²SCAN", "program": "dft", "energy_above_hull_meV_per_atom": 6, "magnetic_order": "none"}, "notes_on_the_results": {"notes": ["Three bands meet at the conduction bottom.", "Two bands meet at the valence top.", "The remaining notes are on the crystal's structure and ground state.", "The crystal lies 6 meV per atom above another structure of this formula, one from the Materials Project in space group P6_3cm."]}, "run_times": {"this_property": ["r²SCAN single point with band energies, 5 runs (32 atoms, 3×3×3 k-mesh): from 9 s (bands at 23 k-points) to 40 s (bands at 320 k-points) on 16 vCPUs (AMD EPYC), summing to 2.5 min.", "r²SCAN single point with band energies (32 atoms, 3×3×3 k-mesh, bands at 1 k-point): 9 s on 4 vCPUs (AMD EPYC).", "BoltzTraP2, band interpolation and Boltzmann transport (32 atoms, 10 bands, 432 irreducible k-points): 5 s on 4 vCPUs (AMD EPYC).", "Together these used 41 vCPU-minutes."]}}